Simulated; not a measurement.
{"what": "Decomposition of CH3CH(CH3)NCHCHNC(CH2)CH3 in the gas", "formula": "C8H14N2", "about": "The first step by which one uncharged molecule falls into two, in the gas, which competes with atomic layer deposition. Routes of several steps, chains of radicals, reactions between molecules and those on surfaces weren't searched, and any of them can be far faster. The molecule is a precursor, a co-reactant or a possible by-product of a cycle that deposits a conductor, and may never have been made. Formulas show which atoms are joined, and no multiple bonds.", "method": {"program": "The DFT code, in Gaussian basis sets, with all electrons and scalar relativity (X2C), but for the values that are marked as in plane waves.", "search": "The learned potential OrbMol-v2 searched each species' shapes, conformers and spins. It also ranked the breaking of every bond outside a ring, and the usual eliminations, in which an atom or group moves through a ring of up to six to another that then leaves. It sought the saddles of up to six with low products. DFT followed the loss of each ligand from a metal, and what the potential found likeliest of the rest. Retro-ene steps, those that break two bonds of a ring, and most within one alkyl group weren't searched.", "structures": "The lowest few forms of each low spin, and the saddles, were relaxed in PBE0-D3(BJ), which also gave the harmonic vibrations. That used x2c-TZVPPall on C and H, and the energies' basis on other atoms.", "energies": "Single points on those structures, each with a search for lower electronic states, in x2c-TZVPPall (quadruple zeta from K on) with added diffuse functions, and with no counterpoise correction. Open shells are unrestricted, and so is a singlet where that lowers it. Each species has the spin that is lowest in ωB97M-V, which is the main method, and a saddle has the molecule's. ωB97M(2) is a double hybrid, which can fail badly for a partly filled d shell.", "CCSD(T)": "On restricted Hartree–Fock orbitals, in x2c-TZVPPall, plus MP2's change on going to x2c-QZVPPall with added diffuse functions. Hf to Hg instead have cc-pwCVTZ-PP and cc-pwCVQZ-PP, with core potentials. The valence is correlated, with any shells just under it. It isn't extrapolated to a complete basis.", "plane_waves": "Four functionals that are used on metals' surfaces are shown for comparison, and enter no rate. They are PAW single points on the same structures and spins, with 10 Å or more between periodic images, and cutoffs centred on 510 or 570 eV. RPBE has no dispersion, and optB88-vdW is close kin to rev-vdW-DF2, so their agreement shows little.", "thermal_terms": "An ideal gas of rigid rotors with unscaled harmonic vibrations, in one conformer. The entropy of modes under about 100 cm⁻¹ is damped by Grimme's formula. All the methods share these terms, and the spin–orbit shift.", "charges_and_bond_orders": "Intrinsic charges come from the DFT code's own form of intrinsic atomic orbitals, and bond orders are Wiberg–Mayer indices in similar orbitals.", "rates": "A channel with a saddle has transition-state theory's rate, with no tunnelling. One without is a rough ceiling, as no path was calculated: the equilibrium constant, times the rate at which its products would rejoin at every collision of hard spheres 5 Å across. That ceiling and kT/h cap every channel. A barrier to rejoining, a change of spin or the need to line up can make the real rate lower by powers of ten. Each is then slowed to 100 Pa of N2 by Lindemann and Hinshelwood's formula, with strong collisions and harmonic states. They're forward rates alone, and an error of 10 kJ/mol changes one 8-fold at 300 °C. The shared entropies' error can be tenfold too, and isn't in the spread."}, "check_against_measurements": "On 36 measured main-group bond enthalpies (nearly all to H, halogens or alkyls, and none of them to Ga or In), ωB97M-V is off by a mean of 10 kJ/mol (3.1%), and passes the marks that were set beforehand. Against 5 measured rates of silanes' and aluminium alkyls' eliminations at high pressure, the rates were off by a mean factor of 18.1 in ωB97M-V, 19.8 in PBE0-D3(BJ) and 86.0 in r²SCAN-D4. As free-energy barriers, in ωB97M-V, 8 differences between them of over 0.2 eV (0.68 on average) were 29% off, and 100% had the right sign. So ωB97M-V missed our pass mark (tenfold, with differences under 50% off and 85% right in sign). No transition metal's rate was checked, nor the slowing at low pressure.", "searched": {"starts_of_the_molecule": 64, "channels_ranked_by_the_learned_potential": 17, "saddles_sought": 3, "saddles_that_it_found": 0}, "doubts": ["A molecule with a ring or a multiple bond often falls apart fastest by a shift of hydrogen, a retro-ene step or its ring's opening, which the total lacks.", "Some of these results are doubtful; see the notes after them."], "channels": [{"reaction": "CH3CH(CH3)NCHCHNC(CH2)CH3 → CH3CHNCHCHNC(CH2)CH3 + CH3", "how": "a covalent bond breaks", "products_less_the_molecule": {"enthalpy_at_298_K_kJ_per_mol": {"ωB97M-V": 295.9, "PBE0-D3(BJ)": 273.0, "r²SCAN-D4": 245.0, "ωB97M(2)": 306.4, "CCSD(T)": 300.1}, "agreement": "They agree on its sign, and span 61 kJ/mol, or 21% of ωB97M-V's.", "the_same_in_plane_waves": {"rev-vdW-DF2": 267.7, "r²SCAN+rVV10": 247.1, "optB88-vdW": 261.0, "RPBE": 239.4}, "PBE0-D3(BJ)_entropy_at_298_K_and_1_bar_J_per_mol_K": 168}, "ceiling_on_the_forward_rate_at_300_°C": {"log10_per_s_in_100_Pa_of_N2": {"ωB97M-V": -8.0, "PBE0-D3(BJ)": -5.9, "r²SCAN-D4": -3.3, "ωB97M(2)": -8.9, "CCSD(T)": -8.4}, "in_ωB97M-V": {"at_high_pressure": {"log10_per_s": -8.0, "Arrhenius_energy_kJ_per_mol": 298, "log10_of_the_prefactor_per_s": 19.2}, "log10_of_the_share_of_10_Pa_of_this_reactant_that_this_step_alone_would_split_at_equilibrium": -7.0}}}, {"reaction": "CH3CH(CH3)NCHCHNC(CH2)CH3 → CH3C(CH2)NCHCHNC(CH3)CH3 + H", "how": "a covalent bond breaks", "products_less_the_molecule": {"enthalpy_at_298_K_kJ_per_mol": {"ωB97M-V": 321.3, "PBE0-D3(BJ)": 294.6, "r²SCAN-D4": 285.4, "ωB97M(2)": 330.3, "CCSD(T)": 331.3}, "agreement": "They agree on its sign, and span 46 kJ/mol, or 14% of ωB97M-V's.", "the_same_in_plane_waves": {"rev-vdW-DF2": 298.5, "r²SCAN+rVV10": 285.7, "optB88-vdW": 295.6, "RPBE": 287.7}, "PBE0-D3(BJ)_entropy_at_298_K_and_1_bar_J_per_mol_K": 115}, "ceiling_on_the_forward_rate_at_300_°C": {"log10_per_s_in_100_Pa_of_N2": {"ωB97M-V": -12.5, "PBE0-D3(BJ)": -10.1, "r²SCAN-D4": -9.3, "ωB97M(2)": -13.3, "CCSD(T)": -13.4}, "in_ωB97M-V": {"at_high_pressure": {"log10_per_s": -12.5, "Arrhenius_energy_kJ_per_mol": 324, "log10_of_the_prefactor_per_s": 17.0}, "log10_of_the_share_of_10_Pa_of_this_reactant_that_this_step_alone_would_split_at_equilibrium": -9.5}}}, {"reaction": "CH3CH(CH3)NCHCHNC(CH2)CH3 → CH3C(CH2)NCHCHNH + CH3CHCH2", "how": "an elimination", "products_less_the_molecule": {"enthalpy_at_298_K_kJ_per_mol": {"ωB97M-V": 93.0, "PBE0-D3(BJ)": 105.0, "r²SCAN-D4": 99.3, "ωB97M(2)": 97.7, "CCSD(T)": 92.5}, "agreement": "They agree on its sign, and span 13 kJ/mol, or 14% of ωB97M-V's.", "the_same_in_plane_waves": {"rev-vdW-DF2": 95.0, "r²SCAN+rVV10": 102.3, "optB88-vdW": 91.8, "RPBE": 63.3}, "PBE0-D3(BJ)_entropy_at_298_K_and_1_bar_J_per_mol_K": 182}, "saddle": "In 48 tries the learned potential found no saddle that joins these, which doesn't show that there is none. It has no rate."}], "these_channels_together": {"conditions": "10 Pa of the vapour in 100 Pa of N2. In ωB97M-V at 300 °C the fastest is CH3CH(CH3)NCHCHNC(CH2)CH3 → CH3CHNCHCHNC(CH2)CH3 + CH3, which has only a ceiling. It's for single molecules, with no oligomer counted.", "fastest_of_them_at_300_°C": "the same in every method", "log10_of_the_ceiling_on_the_forward_rate_per_s": {"100 °C": {"ωB97M-V": -22.5, "PBE0-D3(BJ)": -19.3, "r²SCAN-D4": -15.4, "ωB97M(2)": -24.0, "CCSD(T)": -23.1}, "200 °C": {"ωB97M-V": -13.7, "PBE0-D3(BJ)": -11.2, "r²SCAN-D4": -8.1, "ωB97M(2)": -14.9, "CCSD(T)": -14.2}, "300 °C": {"ωB97M-V": -8.0, "PBE0-D3(BJ)": -5.9, "r²SCAN-D4": -3.3, "ωB97M(2)": -8.9, "CCSD(T)": -8.4}, "400 °C": {"ωB97M-V": -3.9, "PBE0-D3(BJ)": -2.2, "r²SCAN-D4": 0.0, "ωB97M(2)": -4.8, "CCSD(T)": -4.3}}, "spread_across_methods_in_powers_of_ten": {"100 °C": 8.6, "200 °C": 6.8, "300 °C": 5.6, "400 °C": 4.8}, "°C_at_which_the_ceiling_on_the_forward_rate_reaches_0.01_per_s": {"ωB97M-V": 460, "PBE0-D3(BJ)": 405, "r²SCAN-D4": 335, "ωB97M(2)": 485, "CCSD(T)": 470}, "°C_at_which_CH3CH(CH3)NCHCHNC(CH2)CH3 → CH3CHNCHCHNC(CH2)CH3 + CH3_alone_would_split_1%_of_10_Pa_of_its_reactant_at_equilibrium": {"ωB97M-V": 625, "PBE0-D3(BJ)": 560, "r²SCAN-D4": 475, "ωB97M(2)": 660, "CCSD(T)": 640}}, "species": [{"species": "CH3CH(CH3)NCHCHNC(CH2)CH3", "spin_in_ωB97M-V": "singlet", "in_PBE0-D3(BJ)": {"bond_lengths_Å": {"C–H": [1.08, 1.09, 1.1], "C–C": [1.33, 1.46, 1.49, 1.52], "C–N": [1.26, 1.27, 1.4, 1.45]}, "dipole_moment_D": 0.69, "highest_filled_level_eV": -6.8, "orbital_gap_eV": 5.03, "zero_point_energy_kJ_per_mol": 546.2, "entropy_at_298_K_J_per_mol_K": 445, "atoms_Å": "C 0.000 0.000 0.000; H 0.439 0.763 0.628; H 0.636 -0.486 -0.728; C -1.269 -0.375 0.170; C -2.177 0.197 1.208; H -2.515 -0.592 1.884; H -1.676 0.973 1.784; H -3.070 0.623 0.743; N -1.839 -1.423 -0.559; C -1.768 -1.417 -1.825; H -1.323 -0.593 -2.393; C -2.297 -2.537 -2.596; H -2.756 -3.349 -2.019; N -2.210 -2.539 -3.858; C -2.741 -3.673 -4.580; H -3.171 -4.408 -3.882; C -3.834 -3.184 -5.517; H -4.649 -2.720 -4.960; H -3.431 -2.444 -6.211; H -4.240 -4.018 -6.093; C -1.607 -4.333 -5.351; H -1.984 -5.181 -5.925; H -1.156 -3.617 -6.040; H -0.830 -4.691 -4.674"}}, {"species": "CH3CHNCHCHNC(CH2)CH3", "spin_in_ωB97M-V": "doublet", "in_PBE0-D3(BJ)": {"bond_lengths_Å": {"C–H": [1.08, 1.09], "C–C": [1.35, 1.39, 1.48, 1.5], "C–N": [1.27, 1.32, 1.36]}, "atoms_Å": "C 0.000 0.000 0.000; H 0.689 -0.704 0.447; H -1.022 -0.309 -0.174; C 0.427 1.244 -0.324; C -0.507 2.243 -0.943; H -1.494 1.806 -1.084; H -0.616 3.129 -0.312; H -0.140 2.580 -1.916; N 1.735 1.541 -0.071; C 2.205 2.748 -0.316; H 1.558 3.561 -0.651; C 3.542 3.084 -0.125; H 3.841 4.113 -0.291; N 4.499 2.269 0.384; C 4.588 1.033 0.094; H 3.997 0.609 -0.723; C 5.499 0.122 0.825; H 6.204 -0.351 0.135; H 6.045 0.657 1.599; H 4.921 -0.687 1.281"}}, {"species": "CH3", "spin_in_ωB97M-V": "doublet", "in_PBE0-D3(BJ)": {"bond_lengths_Å": {"C–H": [1.08]}, "atoms_Å": "C 0.000 0.000 0.000; H 0.208 0.568 0.894; H -0.318 -1.029 0.076; H 0.110 0.460 -0.970"}}, {"species": "CH3C(CH2)NCHCHNC(CH3)CH3", "spin_in_ωB97M-V": "doublet", "in_PBE0-D3(BJ)": {"bond_lengths_Å": {"C–H": [1.08, 1.09], "C–C": [1.35, 1.39, 1.49, 1.5], "C–N": [1.27, 1.32, 1.35, 1.36]}, "atoms_Å": "C 0.000 0.000 0.000; H 0.718 -0.391 -0.708; H 0.331 0.724 0.732; C -1.294 -0.403 -0.008; C -1.776 -1.415 -1.008; H -2.166 -2.308 -0.513; H -2.582 -1.009 -1.626; H -0.964 -1.719 -1.665; N -2.128 0.146 0.921; C -3.393 -0.221 0.979; H -3.804 -0.997 0.330; C -4.281 0.329 1.896; H -5.289 -0.070 1.939; N -3.954 1.201 2.878; C -3.363 2.320 2.748; C -2.894 3.027 3.976; H -3.105 2.436 4.864; H -1.819 3.211 3.908; H -3.376 4.005 4.062; C -3.124 3.010 1.444; H -3.358 4.074 1.532; H -2.070 2.918 1.176; H -3.710 2.564 0.643"}}, {"species": "H", "spin_in_ωB97M-V": "doublet"}, {"species": "CH3CHCH2", "spin_in_ωB97M-V": "singlet", "in_PBE0-D3(BJ)": {"bond_lengths_Å": {"C–H": [1.08, 1.09], "C–C": [1.32, 1.49]}, "atoms_Å": "C 0.000 0.000 0.000; H 0.525 0.502 0.806; H -0.525 0.626 -0.711; C 0.003 -1.321 -0.107; H -0.538 -1.779 -0.932; C 0.697 -2.253 0.824; H 1.432 -2.864 0.292; H 1.212 -1.713 1.619; H -0.012 -2.948 1.284"}}, {"species": "CH3C(CH2)NCHCHNH", "spin_in_ωB97M-V": "singlet", "in_PBE0-D3(BJ)": {"bond_lengths_Å": {"C–H": [1.08, 1.09], "C–C": [1.33, 1.46, 1.49], "C–N": [1.27, 1.4], "N–H": [1.02]}, "atoms_Å": "C 0.000 0.000 0.000; H 0.694 0.218 -0.800; H -0.349 0.825 0.608; C -0.462 -1.238 0.183; C -0.085 -2.406 -0.668; H 0.635 -2.119 -1.432; H -0.974 -2.821 -1.148; H 0.348 -3.202 -0.056; N -1.434 -1.534 1.143; C -1.259 -1.172 2.345; H -0.347 -0.676 2.696; C -2.303 -1.416 3.341; H -3.193 -1.933 2.966; N -2.133 -1.030 4.536; H -2.939 -1.261 5.114"}}], "relaxed_again_in_plane_waves": {"method": "From the same search, relaxed in rev-vdW-DF2 with the spin held, and with vibrations by finite differences. Its entropy is harmonic, at 1 bar, with softer modes raised to 50 cm⁻¹.", "species": [{"species": "CH3CH(CH3)NCHCHNC(CH2)CH3", "in_rev-vdW-DF2": {"spin": "singlet", "entropy_at_298_K_J_per_mol_K": 454, "wavenumbers_cm⁻¹_(imaginary_as_negative)": "34 63 87 94 168 204 210 214 246 269 285 358 424 462 476 530 554 577 719 826 833 866 906 926 930 935 963 978 992 1033 1098 1122 1140 1175 1239 1267 1306 1312 1342 1349 1359 1362 1386 1422 1429 1437 1441 1442 1460 1603 1625 1639 2838 2907 2943 2945 2946 2948 2997 3018 3021 3022 3024 3043 3064 3151"}}]}, "notes_on_the_results": {"doubts": ["The total lacks CH3CH(CH3)NCHCHNC(CH2)CH3 → CH3C(CH2)NCHCHNH + CH3CHCH2, which has no rate but may be faster."]}, "run_times": ["search over shapes, conformers and spins, with the learned potential OrbMol-v2, 6 runs (4 to 24 atoms): 16 to 190 s each on 4 vCPUs (AMD EPYC, Intel Xeon).", "rev-vdW-DF2 relaxations and vibrations in plane waves, in the DFT code, in which at least one calculation stopped for want of memory (24 atoms): 291 s on 8 vCPUs (AMD EPYC).", "rev-vdW-DF2 relaxations and vibrations in plane waves, in the DFT code (24 atoms): 1,290 s on 16 vCPUs (AMD EPYC).", "single points in four functionals in plane waves, in the DFT code, in which at least one calculation stopped for want of memory, 5 runs (15 to 23 atoms): 40 to 90 s each on 8 vCPUs (AMD EPYC).", "single points in four functionals in plane waves, in the DFT code, 5 runs (15 to 24 atoms): 101 to 180 s each on 16 vCPUs (AMD EPYC).", "PBE0-D3(BJ) relaxations and vibrations, in the DFT code, 3 runs (20 to 24 atoms): 110 to 178 s each on 8 vCPUs (AMD EPYC).", "single points in four functionals, with PBE0's charges and bond orders, in the DFT code, 3 runs (20 to 24 atoms): 73 to 87 s each on 8 vCPUs (AMD EPYC).", "survey of the ways to fall apart, with the learned potential OrbMol-v2 (24 atoms): 80 s on 4 vCPUs (AMD EPYC).", "CCSD(T) in a triple-zeta basis, and MP2 in a quadruple-zeta one, in the DFT code, 2 runs (20 to 24 atoms): 341 to 1,184 s each on 32 vCPUs (AMD EPYC).", "CCSD(T) in a triple-zeta basis, and MP2 in a quadruple-zeta one, in the DFT code, in which at least one calculation stopped for want of memory (20 atoms): 159 s on 16 vCPUs (AMD EPYC).", "PBE0-D3(BJ) relaxations and vibrations, in the DFT code, 4 runs (1 to 15 atoms): 3 to 101 s each on 4 vCPUs (AMD EPYC).", "single points in four functionals, with PBE0's charges and bond orders, in the DFT code, 4 runs (1 to 15 atoms): 4 to 105 s each on 4 vCPUs (AMD EPYC).", "CCSD(T) in a triple-zeta basis, and MP2 in a quadruple-zeta one, in the DFT code, 2 runs (1 to 4 atoms): 2 to 4 s each on 4 vCPUs (AMD EPYC).", "single points in four functionals in plane waves, in the DFT code, 3 runs (1 to 9 atoms): 67 to 79 s each on 8 vCPUs (AMD EPYC).", "CCSD(T) in a triple-zeta basis, and MP2 in a quadruple-zeta one, in the DFT code (23 atoms): 62 s on one H200.", "search for a saddle point, with the learned potential OrbMol-v2, 3 runs (24 atoms): 402 to 489 s each on 4 vCPUs (Intel Xeon).", "CCSD(T) in a triple-zeta basis, and MP2 in a quadruple-zeta one, in the DFT code (9 atoms): 7 s on 8 vCPUs (AMD EPYC).", "CCSD(T) in a triple-zeta basis, and MP2 in a quadruple-zeta one, in the DFT code (15 atoms): 83 s on 16 vCPUs (AMD EPYC)."]}